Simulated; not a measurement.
{"series": "Ions by the loss of Cl from MCl(PF3), in the gas", "what_changes": "the central atom, M", "about": "These values are gathered from the members' own records, and the series may have further members that aren't given here. A pair of members is compared in the methods that have both. The methods disagree on it if two put it in opposite orders, each by more than any stated margin, and it's otherwise too close to tell if one is within that margin. Signs are counted likewise. A percentage is null where the mean size is within the margin. Agreement between methods doesn't show that they're right.", "quantities": [{"quantity": "the threshold at 0 K of dissociative attachment, with the electron on what is lost, in eV", "methods_and_checks": ["A threshold is the least energy that an electron has to bring for the parts at rest, with no barrier or resonance calculated, and a negative one means that the step gives out energy. Single points in PySCF, in a triple-zeta basis with diffuse functions (quadruple zeta for CCSD(T)), on ωB97X-D3(BJ) structures, with a shared spin–orbit shift and, unless the value is vertical, zero-point energy. A member may never have been made. Each ion has the lowest form that any start reached. Other isomers weren't searched for, and may lie lower. Thresholds of attachment aren't checked against measurements."], "members": [{"member": "e⁻ + RhCl(PF3) → Rh(PF3) + Cl⁻", "note": "The singlet of RhCl(PF3) lies too close to its triplet to be sure of its spin.", "ωB97M-V": -0.49, "PBE0-D3(BJ)": -0.27, "r²SCAN-D4": -0.18, "B2GP-PLYP-D3(BJ)": -0.5, "CCSD(T)": -0.39}, {"member": "e⁻ + IrCl(PF3) → Ir(PF3) + Cl⁻", "ωB97M-V": -0.14, "PBE0-D3(BJ)": -0.05, "r²SCAN-D4": -0.07, "B2GP-PLYP-D3(BJ)": -0.29, "CCSD(T)": -0.3}, {"member": "e⁻ + CuCl(PF3) → Cu(PF3) + Cl⁻", "ωB97M-V": 1.41, "PBE0-D3(BJ)": 1.38, "r²SCAN-D4": 1.49, "B2GP-PLYP-D3(BJ)": 1.52, "CCSD(T)": 1.6}, {"member": "e⁻ + AuCl(PF3) → Au(PF3) + Cl⁻", "ωB97M-V": 0.94, "PBE0-D3(BJ)": 0.98, "r²SCAN-D4": 0.98, "B2GP-PLYP-D3(BJ)": 1.0, "CCSD(T)": 0.97}], "agreement": {"margin": 0.05, "all methods": {"on_each_member's_sign": {"agree": 3, "disagree": 0, "too_close_to_tell": 1}, "on_each_pair's_order": {"agree": 6, "disagree": 0}}, "PBE0-D3(BJ) against ωB97M-V": {"on_each_member's_sign": {"agree": 3, "disagree": 0, "too_close_to_tell": 1}, "on_each_pair's_order": {"agree": 6, "disagree": 0}, "mean_difference": 0.08, "mean_absolute_difference_as_percent_of_the_mean_size": 12.8, "mean_absolute_difference_in_changes_between_members_as_percent_of_their_mean_size": 11.8}, "r²SCAN-D4 against ωB97M-V": {"on_each_member's_sign": {"agree": 4, "disagree": 0}, "on_each_pair's_order": {"agree": 6, "disagree": 0}, "mean_difference": 0.125, "mean_absolute_difference_as_percent_of_the_mean_size": 16.8, "mean_absolute_difference_in_changes_between_members_as_percent_of_their_mean_size": 12.1}, "B2GP-PLYP-D3(BJ) against ωB97M-V": {"on_each_member's_sign": {"agree": 4, "disagree": 0}, "on_each_pair's_order": {"agree": 6, "disagree": 0}, "mean_difference": 0.0025, "mean_absolute_difference_as_percent_of_the_mean_size": 11.1, "mean_absolute_difference_in_changes_between_members_as_percent_of_their_mean_size": 12.5}, "CCSD(T) against ωB97M-V": {"on_each_member's_sign": {"agree": 4, "disagree": 0}, "on_each_pair's_order": {"agree": 6, "disagree": 0}, "mean_difference": 0.04, "mean_absolute_difference_as_percent_of_the_mean_size": 16.1, "mean_absolute_difference_in_changes_between_members_as_percent_of_their_mean_size": 16.5}}}, {"quantity": "the threshold at 0 K of dissociative ionisation, in eV", "methods_and_checks": ["A threshold is the least energy that an electron has to bring for the parts at rest, with no barrier or resonance calculated, and a negative one means that the step gives out energy. Single points in PySCF, in a triple-zeta basis with diffuse functions (quadruple zeta for CCSD(T)), on ωB97X-D3(BJ) structures, with a shared spin–orbit shift and, unless the value is vertical, zero-point energy. A member may never have been made. Each ion has the lowest form that any start reached. Other isomers weren't searched for, and may lie lower. The check that follows covers only the members that are marked as within it. On 16 measured thresholds of dissociative ionisation (of halomethanes, three hydrides and three carbonyls), ωB97M-V is off by a mean of 0.25 eV (2.1%), which passes the limit of 3% that was set beforehand, as do its trends."], "members": [{"member": "e⁻ + RhCl(PF3) → Rh(PF3)⁺ + Cl + 2 e⁻", "note": "The singlet of RhCl(PF3) lies too close to its triplet to be sure of its spin.", "ωB97M-V": 10.86, "PBE0-D3(BJ)": 10.97, "r²SCAN-D4": 11.16, "B2GP-PLYP-D3(BJ)": 10.95, "CCSD(T)": 10.98}, {"member": "e⁻ + IrCl(PF3) → Ir(PF3)⁺ + Cl + 2 e⁻", "ωB97M-V": 11.64, "PBE0-D3(BJ)": 11.7, "r²SCAN-D4": 11.8, "B2GP-PLYP-D3(BJ)": 11.66, "CCSD(T)": 11.62}, {"member": "e⁻ + CuCl(PF3) → Cu(PF3)⁺ + Cl + 2 e⁻", "ωB97M-V": 11.34, "PBE0-D3(BJ)": 11.4, "r²SCAN-D4": 11.8, "B2GP-PLYP-D3(BJ)": 11.47, "CCSD(T)": 11.5}, {"member": "e⁻ + AuCl(PF3) → Au(PF3)⁺ + Cl + 2 e⁻", "ωB97M-V": 11.65, "PBE0-D3(BJ)": 11.74, "r²SCAN-D4": 11.94, "B2GP-PLYP-D3(BJ)": 11.75, "CCSD(T)": 11.71}], "agreement": {"margin": 0.05, "all methods": {"on_each_member's_sign": {"agree": 4, "disagree": 0}, "on_each_pair's_order": {"agree": 4, "disagree": 0, "too_close_to_tell": 2}}, "PBE0-D3(BJ) against ωB97M-V": {"on_each_member's_sign": {"agree": 4, "disagree": 0}, "on_each_pair's_order": {"agree": 5, "disagree": 0, "too_close_to_tell": 1}, "mean_difference": 0.08, "mean_absolute_difference_as_percent_of_the_mean_size": 0.7, "mean_absolute_difference_in_changes_between_members_as_percent_of_their_mean_size": 6.7}, "r²SCAN-D4 against ωB97M-V": {"on_each_member's_sign": {"agree": 4, "disagree": 0}, "on_each_pair's_order": {"agree": 4, "disagree": 0, "too_close_to_tell": 2}, "mean_difference": 0.303, "mean_absolute_difference_as_percent_of_the_mean_size": 2.7, "mean_absolute_difference_in_changes_between_members_as_percent_of_their_mean_size": 34.1}, "B2GP-PLYP-D3(BJ) against ωB97M-V": {"on_each_member's_sign": {"agree": 4, "disagree": 0}, "on_each_pair's_order": {"agree": 5, "disagree": 0, "too_close_to_tell": 1}, "mean_difference": 0.085, "mean_absolute_difference_as_percent_of_the_mean_size": 0.7, "mean_absolute_difference_in_changes_between_members_as_percent_of_their_mean_size": 12.7}, "CCSD(T) against ωB97M-V": {"on_each_member's_sign": {"agree": 4, "disagree": 0}, "on_each_pair's_order": {"agree": 5, "disagree": 0, "too_close_to_tell": 1}, "mean_difference": 0.08, "mean_absolute_difference_as_percent_of_the_mean_size": 0.8, "mean_absolute_difference_in_changes_between_members_as_percent_of_their_mean_size": 22.5}}}, {"quantity": "the threshold at 0 K of dissociative attachment, with the electron on what remains, in eV", "methods_and_checks": ["A threshold is the least energy that an electron has to bring for the parts at rest, with no barrier or resonance calculated, and a negative one means that the step gives out energy. Single points in PySCF, in a triple-zeta basis with diffuse functions (quadruple zeta for CCSD(T)), on ωB97X-D3(BJ) structures, with a shared spin–orbit shift and, unless the value is vertical, zero-point energy. A member may never have been made. Each ion has the lowest form that any start reached. Other isomers weren't searched for, and may lie lower. Thresholds of attachment aren't checked against measurements."], "members": [{"member": "e⁻ + RhCl(PF3) → Rh(PF3)⁻ + Cl", "note": "ωB97M-V is 0.41 eV from CCSD(T) for this value, so the main value is unsure. The singlet of RhCl(PF3) lies too close to its triplet to be sure of its spin.", "ωB97M-V": 1.98, "PBE0-D3(BJ)": 1.97, "r²SCAN-D4": 1.91, "B2GP-PLYP-D3(BJ)": 1.31, "CCSD(T)": 1.58}, {"member": "e⁻ + IrCl(PF3) → Ir(PF3)⁻ + Cl", "note": "ωB97M-V is 0.70 eV from CCSD(T) for this value, so the main value is unsure. The spin–orbit shift, which is only rough for a transition metal's ions, is 0.36 eV for this value. Its own record has more doubts.", "ωB97M-V": 2.5, "PBE0-D3(BJ)": 2.32, "r²SCAN-D4": 2.26, "B2GP-PLYP-D3(BJ)": 1.78, "CCSD(T)": 1.8}, {"member": "e⁻ + CuCl(PF3) → Cu(PF3)⁻ + Cl", "ωB97M-V": 3.7, "PBE0-D3(BJ)": 3.54, "r²SCAN-D4": 3.66, "B2GP-PLYP-D3(BJ)": 3.73, "CCSD(T)": 3.71}, {"member": "e⁻ + AuCl(PF3) → Au(PF3)⁻ + Cl", "ωB97M-V": 2.63, "PBE0-D3(BJ)": 2.46, "r²SCAN-D4": 2.45, "B2GP-PLYP-D3(BJ)": 2.36, "CCSD(T)": 2.33}], "agreement": {"margin": 0.05, "all methods": {"on_each_member's_sign": {"agree": 4, "disagree": 0}, "on_each_pair's_order": {"agree": 6, "disagree": 0}}, "PBE0-D3(BJ) against ωB97M-V": {"on_each_member's_sign": {"agree": 4, "disagree": 0}, "on_each_pair's_order": {"agree": 6, "disagree": 0}, "mean_difference": -0.13, "mean_absolute_difference_as_percent_of_the_mean_size": 4.8, "mean_absolute_difference_in_changes_between_members_as_percent_of_their_mean_size": 9.8}, "r²SCAN-D4 against ωB97M-V": {"on_each_member's_sign": {"agree": 4, "disagree": 0}, "on_each_pair's_order": {"agree": 6, "disagree": 0}, "mean_difference": -0.133, "mean_absolute_difference_as_percent_of_the_mean_size": 4.9, "mean_absolute_difference_in_changes_between_members_as_percent_of_their_mean_size": 13.4}, "B2GP-PLYP-D3(BJ) against ωB97M-V": {"on_each_member's_sign": {"agree": 4, "disagree": 0}, "on_each_pair's_order": {"agree": 6, "disagree": 0}, "mean_difference": -0.408, "mean_absolute_difference_as_percent_of_the_mean_size": 15.6, "mean_absolute_difference_in_changes_between_members_as_percent_of_their_mean_size": 50.1}, "CCSD(T) against ωB97M-V": {"on_each_member's_sign": {"agree": 4, "disagree": 0}, "on_each_pair's_order": {"agree": 6, "disagree": 0}, "mean_difference": -0.347, "mean_absolute_difference_as_percent_of_the_mean_size": 13.0, "mean_absolute_difference_in_changes_between_members_as_percent_of_their_mean_size": 42.2}}}]}